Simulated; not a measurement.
{"formula": "C6H4CsNO3", "space_group": "P2_1/c", "property": "point defect", "of": {"defect": "Cs vacancy"}, "method": {"name": "HSE06 supercell at one k-point, with the atoms held where r²SCAN+rVV10 left them after a search in PBEsol, and corrected for its size", "program": "VASP 6.6.1, with our DFT code for the band gap and the permittivities, and pydefect 0.10.1 for the correction", "known_error": "This sort of defect wasn't checked systematically, but donors' levels deeper than 0.1 eV were 0.3 eV from measured ones on average, and anion vacancies' 0.5 eV; it binds localised holes less deeply than our study in r²SCAN, by up to 2 eV in the widest gaps."}, "notes": ["Charges from +3 to −1 were calculated, in a supercell of 120 atoms whose images lie 11.1 Å apart. There, at one mean-value k-point, away from Γ, VASP relaxed eight defect structures with PBEsol, and then, with r²SCAN+rVV10, the best at each charge that the defect held. A relaxation stops, often at its first step in the second functional, once it is predicted to gain under 4 meV more in the first or 8 meV in the second, and that gain is counted. One that runs out of steps may have up to 50 meV left. The size correction (after Kumagai and Oba) uses a static permittivity of 4.3 to 4.7 by axis.", "The remaining notes are on the crystal's structure and ground state.", "The gap in r²SCAN+rVV10 is typically 20 to 30% too narrow, by our tests."], "caution": "Some of these results are doubtful; see the notes after them.", "structure": {"cell": {"a": 8.124, "b": 7.637, "c": 11.691, "beta": 91.81}, "sites": [["Cs", "4e", 0.0095, 0.1448, 0.1293], ["C", "4e", 0.2112, 0.6348, 0.1298], ["C", "4e", 0.2638, 0.1539, 0.3862], ["C", "4e", 0.337, 0.0095, 0.3405], ["C", "4e", 0.3615, 0.2038, 0.93], ["C", "4e", 0.397, 0.6327, 0.1226], ["C", "4e", 0.4906, 0.0041, 0.6632], ["O", "4e", 0.1438, 0.4945, 0.1576], ["O", "4e", 0.1415, 0.7204, 0.6112], ["O", "4e", 0.3035, 0.0677, 0.9731], ["N", "4e", 0.4704, 0.7235, 0.5788], ["H", "4e", 0.131, 0.1659, 0.3904], ["H", "4e", 0.2613, 0.5952, 0.8044], ["H", "4e", 0.3979, 0.6213, 0.5483], ["H", "4e", 0.4294, 0.1172, 0.6975]], "relaxed_in": "r²SCAN+rVV10", "starting_structure": "a measured one from the Crystallography Open Database"}, "values": {"stable_charges": null, "transition_levels": null}, "ground_state": {"method": "r²SCAN+rVV10", "program": "our DFT code", "energy_above_hull_meV_per_atom": 153, "magnetic_order": "none"}, "notes_on_the_results": {"notes": ["VASP then ran HSE06 on two of the defect's structures and on the perfect cell, with the atoms held. Those are the states that were stable in r²SCAN or might become so, and the hybrid hasn't tested any other charge. The valence-band top is the perfect cell's highest level, moved by r²SCAN's step from its k-point to the true top, and the gap of 3.8 eV is HSE06's by our DFT code.", "Its levels in HSE06 aren't settled, since not every run finished soundly.", "Counting from the valence-band top, the study from r²SCAN+rVV10's energies, in the same gap, has (0/−1) at 1.36 eV. That study's energy at a charge of 0 isn't plain r²SCAN's, whose self-interaction tends to spread a carrier. The trapped hole's energy is taken from its orbital, as calculated in the same structure without that carrier.", "These further numbers aren't settled. HSE06 has only a state at a charge of −1, and so no level.", "The remaining notes are on the crystal's structure and ground state.", "Its volume ends 5% smaller than in the measured structure from which it began."]}, "run_times": {"this_property": ["Our DFT code, r²SCAN single point, 2 runs (60 atoms): 10 s (18 k-points) and 18 s (60 k-points) on 16 vCPUs (AMD EPYC).", "Our DFT code, r²SCAN single point with band energies, 4 runs (60 atoms): from 11 s (24 k-points, bands at 4 k-points) to 26 s (18 k-points, bands at 48 k-points) on 16 vCPUs (AMD EPYC), summing to 69 s.", "Our DFT code, HSE06 single point with band energies (60 atoms, 18 k-points, bands at 4 k-points): 5.3 min on 32 vCPUs (AMD EPYC).", "Our DFT code, r²SCAN DFPT Γ-point phonons, permittivity and Born charges with their ground state (60 atoms, 18 k-points, further k-points of its own for the field's response): 2.7 min on 16 vCPUs (AMD EPYC).", "pydefect, finite-size charge corrections, 30 runs: 2 to 9 s each on 4 vCPUs (AMD EPYC), summing to 1.9 min.", "Its runs, timed or not, include those on the perfect crystal, and the semilocal search for the defect's structures."]}}